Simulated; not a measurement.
{"material": "amorphous SiO₂/largely crystalline HfO₂ with an oxide layer of Bi, at 10.9×10¹⁴ cations/cm²", "family": "thinner and thicker dipole layers between amorphous silica and largely crystalline hafnia", "design": {"dopant": "Bi", "codopant": null, "share": 50, "cations": 12}, "added_cations_1e14_per_cm2": {"Bi": 10.88}, "method": "Learned potentials made this structure. NEP89 quenched the two films, and PET-MAD relaxed them, and then, with every mass set to 25 u, melted the middle of the stack at 5000 K, held it at 3200 K for 4.5 ps, cooled it to 1400 K in 9 ps and then to 100 K, and relaxed it. r²SCAN at 500 eV (PAW, Γ point, dipole correction) then relaxed it for up to 12 steps, towards 0.12 eV/Å. Atoms tagged 0 stayed where the potentials put them, and those tagged 2 moved as one body. The undoped stacks' and crystalline oxides' values were calculated beforehand in the DFT code, with the same PAW files. A threshold shift is the vacuum step of a blank, which is the same stack with a layer of HfO₂, less this stack's. The blank's layer has as many cations as this one. What HSE06 adds to the blank is taken from a blank with eight. No cell was tested for whether bonds still join the silica to the hafnia.", "check_against_measurements": "At this dose the method failed its check. With La, Al and Y, mean shifts from the blank were 0.37 V off, where predicting no shift gives 0.29, though the three came out in the measured order. From the stack with no layer, which wasn't the check's zero, they were 0.20 V off. The measured values were interpolated or scaled from other doses, and the other elements and quantities are unchecked at this one. No measured shift was compared for Bi.", "limits": "There is no silicon channel, gate metal or fixed charge, and the layer was put at the interface by hand. The potentials have no explicit long-range electrostatics. PET-MAD's energies favour large dipoles more than r²SCAN's do, so it probably exaggerates differences between layers. The slab's free faces can set its gap. The melt's height is fixed by an assumed volume for each oxide, which the added thickness mostly repeats.", "note": "This is one small glass. Its step scatters from glass to glass by 0.6 to 1.2 V, depending on the layer, so only the mean of many is a prediction. A state's shares are as the DFT code divides it among the atoms, and another division would give other shares.", "zero_of_the_shifts": "The blank only adds HfO₂ to HfO₂, which should shift nothing, yet its vacuum step lies 0.41 ± 0.05 V from that of the stack with no layer, for an unknown cause. So the zero of these shifts is unsure by about that much, and those from the blank were mostly more negative than the measured ones.", "threshold_shift_of_all_cells_V": {"mean": -0.987, "standard_error": 0.062, "cells": 127, "mean_from_the_stack_with_no_layer": -0.577}, "r2SCAN": {"vacuum_step_hafnia_less_silica_eV": -0.623, "slab_gap_eV": 3.059, "highest_filled_state_shares": {"O": 0.75, "Si": 0.01, "Hf": 0.01, "Bi": 0.23}, "lowest_empty_state_shares": {"O": 0.42, "Si": 0.0, "Hf": 0.06, "Bi": 0.52}, "threshold_shift_V": -1.322, "largest_force_left_eV_per_angstrom": 2.161, "dopants": {"Bi": {"effective_coordination_number": 3.73, "oxygen_bond_angstrom": 2.195, "share_of_its_oxygens_on_Si": 0.51, "share_of_its_oxygens_on_Hf": 0.37}}, "Si_O_Si_bridges": 39, "oxygens_on_one_Si": 18, "O_O_bonds": 0}, "structure_from_the_learned_potentials": {"cell_angstrom": [10.5, 10.5, 31.0], "elements": "O O O O O Si Si O O O O O O O Si O O Si O O O Si Si Si Si O O Si O O O Si O Si O O O O O O O Si O O O Si O Si O O Si Si O O Si O Si O O Si Si O O O Si O Si O O Si O Si Hf Hf Hf Hf Hf O O O O Hf O O Hf O Hf Hf Hf O O O O Hf O Hf O O O O O O O O O O O O O O O Hf Hf O Hf O Hf O O O Hf O Hf O O O O Hf O Hf O Hf Hf Hf O O O O O O O O O Hf Bi Bi O O O Bi O Bi Bi O Bi O O Bi Bi O O O Bi O Bi O O Bi O O O O O Bi", "tags": "111011110011111000011110100010110000011011011000010000010010110001100001212121212122212122111222111222212211211212212212111122111111212212212211111111111111111111111111111111", "positions_angstrom": [[3.685, 9.262, 12.556], [2.279, 7.943, 10.521], [1.967, 4.54, 9.954], [6.349, 4.383, 5.632], [7.828, 0.769, 9.874], [3.368, 7.918, 11.763], [8.64, 9.228, 15.766], [4.755, 7.502, 10.935], [3.03, 7.819, 5.984], [0.044, 4.913, 8.362], [10.33, 0.275, 9.882], [6.246, 3.324, 10.136], [4.256, 2.494, 18.551], [5.718, 5.3, 11.7], [9.044, 0.536, 10.925], [4.617, 9.996, 6.153], [5.6, 1.878, 5.638], [1.66, 4.864, 8.419], [2.139, 3.711, 7.386], [2.927, 6.724, 12.732], [6.753, 9.124, 8.913], [6.438, 3.796, 11.697], [2.478, 8.996, 9.303], [7.954, 4.515, 5.896], [5.38, 6.152, 10.321], [3.749, 8.804, 8.333], [10.024, 2.492, 7.318], [2.183, 3.877, 5.765], [4.439, 5.115, 9.51], [4.959, 3.397, 7.711], [8.877, 9.81, 11.956], [9.323, 3.372, 11.367], [3.728, 3.622, 5.336], [8.817, 10.15, 6.032], [9.662, 0.844, 5.3], [1.021, 2.878, 5.17], [1.15, 9.013, 8.331], [5.692, 2.942, 12.801], [6.554, 6.526, 9.283], [2.187, 6.271, 7.823], [10.231, 8.926, 15.979], [1.636, 3.794, 11.399], [5.723, 0.973, 8.111], [9.527, 8.314, 9.628], [2.711, 10.387, 10.075], [6.803, 7.678, 8.183], [1.872, 5.429, 5.357], [10.202, 9.527, 8.815], [5.679, 7.827, 7.014], [0.101, 4.256, 11.826], [5.149, 3.364, 6.084], [10.038, 2.383, 5.69], [9.385, 9.998, 7.533], [8.171, 4.303, 7.512], [5.798, 0.552, 6.529], [3.836, 2.467, 9.88], [9.48, 3.697, 8.26], [8.848, 3.365, 5.15], [9.028, 5.067, 20.128], [4.233, 8.568, 6.819], [6.404, 0.129, 9.413], [9.22, 3.225, 9.749], [7.244, 10.468, 6.149], [8.555, 5.945, 5.38], [9.135, 7.288, 6.099], [8.007, 4.078, 11.96], [4.862, 3.539, 9.296], [8.223, 7.359, 7.458], [0.26, 7.228, 6.277], [1.817, 6.752, 6.312], [8.934, 8.699, 5.297], [4.373, 1.127, 17.614], [0.954, 1.285, 25.414], [5.149, 4.726, 21.673], [3.549, 3.035, 24.329], [10.036, 1.248, 21.697], [8.797, 6.535, 24.306], [0.979, 6.505, 21.955], [2.433, 4.784, 24.033], [3.688, 3.18, 22.251], [7.678, 4.786, 24.021], [7.678, 6.694, 20.662], [4.92, 3.039, 25.802], [7.362, 10.029, 25.839], [6.214, 1.283, 25.425], [6.556, 8.387, 20.484], [3.55, 6.537, 24.326], [4.586, 1.501, 21.742], [8.795, 10.035, 24.305], [2.106, 3.032, 25.85], [3.968, 10.227, 18.461], [1.297, 8.172, 20.117], [6.822, 3.79, 17.769], [6.214, 4.785, 25.422], [10.164, 3.034, 25.781], [0.959, 4.782, 25.416], [0.994, 10.237, 21.471], [9.048, 3.064, 22.186], [6.024, 2.754, 21.219], [4.959, 1.291, 23.844], [4.96, 8.285, 23.842], [7.363, 6.535, 25.837], [2.105, 6.535, 25.843], [4.118, 9.996, 22.078], [7.679, 8.284, 24.018], [10.206, 1.288, 23.824], [3.844, 4.675, 20.017], [8.99, 1.045, 20.0], [10.207, 8.289, 23.826], [2.729, 6.564, 18.333], [3.799, 8.23, 20.067], [6.216, 8.282, 25.421], [10.405, 8.327, 21.703], [7.362, 3.036, 25.839], [0.958, 8.286, 25.413], [9.177, 8.132, 20.055], [3.548, 10.038, 24.325], [4.918, 10.038, 25.797], [8.981, 6.636, 22.19], [2.104, 10.035, 25.846], [2.405, 9.925, 20.019], [3.765, 6.454, 22.063], [2.336, 3.181, 19.727], [3.034, 1.332, 20.475], [10.165, 6.536, 25.78], [4.918, 6.536, 25.802], [5.863, 0.969, 17.022], [5.076, 8.146, 21.7], [0.832, 2.777, 21.112], [4.113, 8.112, 17.855], [8.412, 0.324, 15.611], [2.418, 6.51, 20.448], [8.796, 3.036, 24.306], [10.377, 4.709, 21.59], [2.431, 1.287, 24.031], [10.207, 4.783, 23.828], [1.078, 10.38, 18.493], [2.434, 8.288, 24.032], [4.957, 4.79, 23.843], [9.086, 9.953, 22.256], [10.162, 10.041, 25.779], [7.678, 1.284, 24.027], [1.556, 5.559, 15.757], [5.068, 4.524, 18.178], [4.142, 5.294, 13.612], [1.443, 10.372, 16.362], [2.352, 8.508, 16.737], [3.269, 1.224, 16.421], [5.516, 0.082, 10.741], [4.339, 0.859, 12.286], [2.726, 3.978, 12.527], [6.503, 8.508, 12.885], [9.697, 7.86, 11.66], [5.686, 6.848, 14.018], [9.194, 9.823, 18.754], [5.189, 8.443, 16.27], [7.951, 8.335, 14.585], [7.764, 3.282, 19.656], [6.633, 7.003, 16.058], [1.419, 2.222, 11.046], [5.383, 6.526, 18.048], [1.583, 3.213, 17.94], [6.733, 1.567, 15.185], [6.263, 6.436, 22.116], [0.951, 6.856, 17.198], [9.283, 1.832, 11.863], [1.264, 4.928, 20.053], [2.035, 1.602, 9.195], [7.924, 8.607, 17.122], [6.434, 5.049, 20.075], [4.142, 4.34, 16.416], [5.767, 0.288, 13.843], [7.825, 7.17, 11.869], [2.247, 3.546, 15.99]]}, "structure_after_r2SCAN": {"cell_angstrom": [10.5, 10.5, 31.0], "elements": "O O O O O Si Si O O O O O O O Si O O Si O O O Si Si Si Si O O Si O O O Si O Si O O O O O O O Si O O O Si O Si O O Si Si O O Si O Si O O Si Si O O O Si O Si O O Si O Si Hf Hf Hf Hf Hf O O O O Hf O O Hf O Hf Hf Hf O O O O Hf O Hf O O O O O O O O O O O O O O O Hf Hf O Hf O Hf O O O Hf O Hf O O O O Hf O Hf O Hf Hf Hf O O O O O O O O O Hf Bi Bi O O O Bi O Bi Bi O Bi O O Bi Bi O O O Bi O Bi O O Bi O O O O O Bi", "tags": "111011110011111000011110100010110000011011011000010000010010110001100001212121212122212122111222111222212211211212212212111122111111212212212211111111111111111111111111111111", "positions_angstrom": [[3.62, 9.257, 12.493], [2.236, 7.925, 10.505], [1.95, 4.515, 9.965], [6.349, 4.383, 5.632], [7.806, 0.796, 9.863], [3.293, 7.871, 11.772], [8.898, 9.382, 15.106], [4.678, 7.433, 10.931], [3.03, 7.819, 5.984], [0.044, 4.913, 8.362], [10.324, 0.295, 9.863], [6.264, 3.297, 10.079], [3.784, 2.956, 17.833], [5.801, 5.285, 11.639], [9.03, 0.536, 10.896], [4.617, 9.996, 6.153], [5.6, 1.878, 5.638], [1.66, 4.864, 8.419], [2.139, 3.711, 7.386], [2.871, 6.712, 12.785], [6.762, 9.122, 8.917], [6.454, 3.777, 11.632], [2.471, 8.988, 9.302], [7.954, 4.515, 5.896], [5.375, 6.124, 10.305], [3.749, 8.804, 8.333], [10.024, 2.492, 7.318], [2.183, 3.877, 5.765], [4.415, 5.082, 9.523], [4.959, 3.397, 7.711], [8.81, 9.816, 11.91], [9.33, 3.346, 11.359], [3.728, 3.622, 5.336], [8.817, 10.15, 6.032], [9.662, 0.844, 5.3], [1.021, 2.878, 5.17], [1.15, 9.013, 8.331], [5.718, 2.874, 12.709], [6.51, 6.51, 9.238], [2.187, 6.271, 7.823], [10.48, 9.189, 14.544], [1.627, 3.804, 11.438], [5.723, 0.973, 8.111], [9.545, 8.323, 9.64], [2.689, 10.391, 10.06], [6.803, 7.678, 8.183], [1.872, 5.429, 5.357], [10.202, 9.527, 8.815], [5.679, 7.827, 7.014], [0.08, 4.254, 11.829], [5.149, 3.364, 6.084], [10.038, 2.383, 5.69], [9.385, 9.998, 7.533], [8.171, 4.303, 7.512], [5.798, 0.552, 6.529], [3.832, 2.447, 9.884], [9.48, 3.697, 8.26], [8.848, 3.365, 5.15], [8.561, 5.475, 19.406], [4.233, 8.568, 6.819], [6.394, 0.132, 9.401], [9.24, 3.203, 9.745], [7.244, 10.468, 6.149], [8.555, 5.945, 5.38], [9.135, 7.288, 6.099], [8.014, 4.034, 11.955], [4.855, 3.517, 9.289], [8.223, 7.359, 7.458], [0.26, 7.228, 6.277], [1.817, 6.752, 6.312], [8.934, 8.699, 5.297], [4.027, 1.602, 16.915], [0.563, 1.738, 24.702], [4.736, 5.17, 20.963], [3.157, 3.488, 23.617], [9.657, 1.744, 20.988], [8.405, 6.988, 23.594], [0.579, 6.927, 21.233], [2.041, 5.237, 23.321], [3.312, 3.624, 21.538], [7.286, 5.239, 23.309], [7.275, 7.119, 19.969], [4.528, 3.492, 25.09], [6.97, 10.483, 25.127], [5.822, 1.737, 24.713], [6.12, 8.784, 19.69], [3.158, 6.99, 23.614], [4.177, 1.932, 21.023], [8.403, 10.488, 23.593], [1.714, 3.486, 25.138], [3.505, 10.765, 17.772], [0.899, 8.59, 19.423], [6.245, 4.333, 16.943], [5.822, 5.238, 24.71], [9.772, 3.488, 25.069], [0.567, 5.236, 24.704], [0.58, 10.686, 20.725], [8.623, 3.535, 21.478], [5.613, 3.182, 20.466], [4.567, 1.744, 23.132], [4.568, 8.738, 23.13], [6.971, 6.988, 25.125], [1.713, 6.989, 25.131], [3.756, 10.438, 21.397], [7.287, 8.738, 23.306], [9.814, 1.742, 23.112], [3.395, 5.105, 19.324], [8.806, 1.744, 19.221], [9.815, 8.742, 23.114], [2.419, 7.048, 17.637], [3.405, 8.726, 19.333], [5.824, 8.736, 24.709], [10.0, 8.782, 20.987], [6.97, 3.489, 25.127], [0.566, 8.739, 24.701], [8.773, 8.564, 19.392], [3.156, 10.491, 23.613], [4.526, 10.491, 25.085], [8.587, 7.056, 21.486], [1.712, 10.489, 25.134], [1.92, 10.36, 19.243], [3.376, 6.914, 21.319], [1.877, 3.603, 19.094], [2.588, 1.752, 19.795], [9.773, 6.989, 25.068], [4.527, 6.99, 25.09], [5.603, 1.469, 16.58], [4.67, 8.597, 20.981], [0.496, 3.298, 20.581], [3.916, 8.642, 17.244], [8.439, 0.439, 15.443], [2.008, 6.927, 19.716], [8.404, 3.489, 23.594], [9.948, 5.171, 20.878], [2.039, 1.741, 23.319], [9.815, 5.237, 23.116], [0.484, 10.608, 17.715], [2.042, 8.742, 23.32], [4.565, 5.243, 23.131], [8.678, 10.441, 21.519], [9.771, 10.494, 25.067], [7.286, 1.738, 23.316], [0.563, 5.808, 15.379], [4.485, 4.94, 17.45], [4.211, 5.306, 13.615], [1.24, 10.835, 15.635], [2.364, 9.076, 15.954], [3.096, 1.654, 15.581], [5.47, 0.075, 10.696], [4.226, 0.857, 12.194], [2.617, 4.006, 12.658], [6.369, 8.588, 12.635], [9.616, 7.842, 11.688], [5.525, 7.113, 14.079], [8.541, 10.312, 18.096], [5.67, 9.143, 16.35], [7.827, 8.539, 14.215], [7.278, 3.734, 18.867], [6.666, 7.323, 15.887], [1.459, 2.217, 11.113], [4.92, 6.855, 17.224], [1.078, 3.357, 17.347], [6.714, 1.716, 14.791], [5.869, 6.885, 21.413], [0.645, 7.534, 16.512], [9.307, 1.81, 11.863], [0.806, 5.38, 19.274], [1.991, 1.624, 9.228], [8.842, 8.533, 16.579], [5.981, 5.504, 19.343], [3.363, 4.835, 15.71], [5.745, 0.303, 13.633], [7.725, 7.193, 11.702], [1.438, 3.936, 15.362]]}, "run_times": ["melt and quench of 2 cells with the learned potential PET-MAD, 64 runs (174 atoms): 2,103 to 5,799 s each on 4 vCPUs (AMD EPYC, Intel Xeon).", "r²SCAN relaxation, 127 runs (174 atoms): 125 to 728 s each on 16 vCPUs (AMD EPYC, Intel Xeon).", "HSE06 single point, 4 runs (174 atoms): 515 to 901 s each on 16 vCPUs (AMD EPYC)."]}